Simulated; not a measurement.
{"formula": "La3IrGa", "space_group": "C2/m", "property": "plasma frequency and Fermi velocity", "method": {"name": "r²SCAN", "program": "The DFT code and BoltzTraP2 26.3.1", "known_error": "In our tests on 28 metals, its plasma frequencies missed the measured ones by 13% in the median and were mostly too high, most of all in the magnets Fe and FeSn, at 1.7 and 2.6 times the measured."}, "notes": ["BoltzTraP2 interpolated the bands from 1440 irreducible k-points. The sums over the Fermi surface are at 300 K, without spin–orbit coupling. The plasma frequency is Drude's, unscreened. All electrons are taken to have one mean free path λ, which isn't calculated. Correlations that make electrons heavier are left out.", "These are the figures of the magnetic order that is given, and can change much with that order."], "caution": "The crystal's structure or ground state is in some doubt; see the notes after the results.", "values": {"plasma_frequency_eV": 2.2, "rms_fermi_velocity_1e5_m_per_s": 2.38, "resistivity_times_mean_free_path_1e-16_ohm_m2": 26.4, "lowest_plasma_frequency_eV": 1.89, "highest_plasma_frequency_eV": 2.38, "resistivity_times_mean_free_path_along_best_axis_1e-16_ohm_m2": 23.9, "resistivity_times_mean_free_path_along_worst_axis_1e-16_ohm_m2": 33.0, "spin_polarisation_of_current_percent": 1}, "structure": {"cell": {"a": 14.933, "b": 4.558, "c": 10.167, "beta": 121.78}, "sites": [["La", "4i", 0.097, 0, 0.4432], ["La", "4i", 0.3352, 0, 0.1775], ["La", "4i", 0.3649, 0, 0.8023], ["Ir", "4i", 0.2751, 0, 0.4104], ["Ga", "4i", 0.0648, 0, 0.9308]], "relaxed_in": "r²SCAN", "starting_structure": "a calculated one from the Alexandria database"}, "ground_state": {"method": "r²SCAN", "program": "dft", "energy_above_hull_meV_per_atom": 99, "magnetic_order": "ferrimagnetic", "kind_of_order_is_decided_in_this_method": false}, "notes_on_the_results": {"notes": ["The plasma frequency is 2.38 eV at 5° from a, 2.31 along b and 1.89 at 5° from the normal to the ab plane, with a root mean square of 2.20.", "The resistivity times λ is 23.9 × 10⁻¹⁶ Ω m² along b, 24.2 at 10° from a and 33.0 at 10° from the normal to the ab plane, with a harmonic mean of 26.4.", "The mean plasma frequency is 1.55 eV for the spin of the positive moments and 1.56 eV for the spin of the negative moments, which add in squares. In these sums the two spins have 0.46 and 0.50 states per eV and atom, with root-mean-square velocities of 2.42 and 2.35 × 10⁵ m/s. With one relaxation time, the current's spin polarisation is 1%, in favour of the spin of the negative moments.", "The remaining notes are on the crystal's structure and ground state.", "DFT often gives a metal weak moments that the real one lacks, so this one's may not be real."]}, "run_times": {"this_property": ["r²SCAN single point with band energies, 8 runs (10 atoms, 300 k-points, spin-polarised): from 1.9 min (bands at 320 k-points) to 3.5 min (bands at 720 k-points) on 16 vCPUs (Intel Xeon), summing to 19 min.", "BoltzTraP2, band interpolation and Boltzmann transport, 4 runs (10 atoms): from 4 s (15 bands, 85 irreducible k-points) to 11 s (16 bands, 1,440 irreducible k-points) on 4 vCPUs (AMD EPYC), summing to 23 s.", "Together these used 5.0 vCPU-hours."]}}